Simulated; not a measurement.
{"film": "amorphous In–Ga–Zn oxide (In:Ga:Zn = 1:1:2)", "defect": "one added H", "series": "Added H atoms in amorphous In–Ga–Zn oxide (In:Ga:Zn = 1:1:2), from site to site", "method": "Plane-wave PAW DFT in our DFT code, at the one k-point (¼, ¼, ¼) and at the film's own fixed lattice. r²SCAN found the structures, with the middle of a smooth cutoff at 330 eV in the searches and then at 540 eV. HSE06, DD-PBE0 and HISS are single points at those structures, at 510 eV. DD-PBE0 has 1/ε∞ = 0.28 of exact exchange, by the film's calculated ε∞, and HISS is a double range-separated hybrid. An even number of electrons was relaxed without spin, and then tested for a lower magnetic state in r²SCAN, but in the hybrids only at saddles with a narrow gap. \"HSE06, relaxed\" is no single point, but has each structure converged again in HSE06. At each charge DFT relaxed starting structures about the site, and for a full shell that stayed there a learned potential proposed more. The lowest form at the site was taken, which needn't be the lowest in the cell. Where hops were searched, it then settled, step by step, into any lower minimum that it reaches with its electrons kept, either over less than 0.2 eV or, if that minimum is no hop away, by a way no higher than its lowest hop. Values are for the settled form unless they say otherwise. H was searched throughout one sphere, of radius 3.5 Å about an O, so its forms lie at different places. At +1 it's a hydroxyl. At −1 it was searched as H⁻ on metal, and separately as a hydroxyl beside two electrons that metals trap within 4.2 Å of the H, and a level takes the lower of those in each method unless it says otherwise. That second search mostly began by drawing two metals together as the O between them made way. It had no learned potential, hops or settling, so how fast its form arises is unknown, and charge 0 wasn't started from it. A formation energy has the Fermi level at the conduction edge, counts O from ½O₂ and H from ½H₂ at rest, and has Kumagai and Oba's correction for a charge's images. A level (q/q′) is the Fermi level at which those charges tie. Levels are counted from the same method's conduction edge in the perfect cell, with its atoms at rest, so a negative one is in the gap and a positive one in the band. That edge is at Γ, from a 2×2×2 mesh. Electrons that spread over more than a quarter of the atoms are the band's, and give no value. Atoms' shares and charges, lengths and harmonic wavenumbers are r²SCAN's. A free energy adds the ideal gas and three modes for each atom that comes or goes, and no other change in the film's vibrations or edges. To see whether the glass itself had relaxed, each full shell's form was undone, with any missing O put back in the best of up to 25 holes. A form one hop away wasn't, and may include such a gain. It's the end of one of the lowest few hops, and others may end lower. In, Ga and Zn count as bonded to O within 2.65, 2.35 and 2.5 Å, and to H within 2.45, 2.2 and 2.25. A bond to O is broken or made if it passes that by 0.15 Å on both sides. Coordinates are in Å from the O, the vacant site, the H or the middle of two H.", "film's_making": "The film is modelled by 8 cubic, periodic and stoichiometric cells of 162 atoms, with no surface and no hydrogen of their own. A learned potential cooled each from a melt, at 30 K/ps from 1,900 to 700 K, at no pressure. Most compositions were cooled more slowly, but those like this one then tend to crystallise. r²SCAN relaxed the cells to zero pressure, though a cube keeps a shear stress of about 1 GPa, and aged them: it put a vacancy (neutral, and +2) or a proton at each O, or a hydride beside each metal atom, relaxed, undid that and relaxed again, and kept any form that was over 0.04 eV lower with no O–O or metal–metal bond. A wider search can still find lower ones. A sputtered or ALD film isn't made so, and its structure may differ.", "known_errors": "At 34 sites r²SCAN's search was repeated with twice the effort and another seed. Of their 60 forms, 49 kept their energy within 0.05 eV. Seven came out lower, by up to 0.4 eV (about 30% of r²SCAN's gap), and four higher, by up to 0.75. Forms in five compositions were relaxed again in cells eight times as large, in r²SCAN at the lower cutoff and with no new search. Some bare vacancies then gave their electrons to the band, and fell by 0.4 to 1.5 eV (30% of r²SCAN's gap or more), so the small cell can hold forms that a film wouldn't. They were all three neutral ones whose filled level lay within 0.3 eV of the conduction edge, three of 13 from there to 0.7, and seven of nine at +1 within 0.6, but none of 13 deeper forms. With electrons kept at the defect, 39 levels moved by 0.05 eV (root mean square; 4% of that gap), and 81 formation energies by 0.06, but 20 others, in which more than five atoms move over 0.5 Å, by 0.18 (15%). At the same structures, 16 r²SCAN levels differed in VASP by 0.04 eV, and 40 formation energies by 0.07 (root mean squares; 3 and 5% of the gap). From each method's conduction edge, 29 levels lay on average 0.57 eV higher in r²SCAN than in the RPA with G₀W₀'s edge, and 0.40 higher in HSE06 (19 and 14% of G₀W₀'s gap). DD-PBE0's and HISS's differed from the RPA's by 2 and 5% of it (root mean squares), though their gaps are 17% wider. Those tests were made before the hydroxyl was searched at −1. With about twice the starts its energy stayed within 0.05 eV at 17 of 24 sites, fell at six, by up to 0.3 eV (about 25% of r²SCAN's gap), and rose at one, by 0.4. A site then also starts from the whole cell's other minima, which lowered about one in eight, by a median of 0.3 eV and up to 1.2. Others may be missed by as much. In cells eight times as large, 20 forms with two electrons trapped beside one H were relaxed again too. Five of the nine whose filled level lay over r²SCAN's conduction edge or within 0.3 eV of it gave them to the band, but none of 11 deeper ones. With their electrons kept, their levels moved by 0.05 eV (root mean square; 3% of r²SCAN's gap). With the hydroxyl, 13 r²SCAN levels differed in VASP by 0.02 eV (2% of the gap), and 11 lay on average 0.57 eV over the RPA's, HSE06's 0.36 over, DD-PBE0's 0.04 under and HISS's 0.06 over (19, 12, 1 and 2% of G₀W₀'s gap). The correction for images puts its whole charge at the H, which by a model of two point charges lowers its level by about 0.02 eV.", "lab_check": "We found no measured thermodynamic level or formation energy of this defect in an amorphous film, so those and their trends with composition are unchecked. r²SCAN and HSE06 make H a shallow donor in crystalline ZnO, In₂O₃ and β-Ga₂O₃, as H or muonium is observed to be, while DD-PBE0 and HISS put its (+1/−1) level 0.3 eV under β-Ga₂O₃'s conduction edge. In dense amorphous InGaZnO₄ each method makes the lowest H⁺ stabler than the lowest H⁻ up to the conduction edge, in all eight cells, and in HSE06 no neutral atom was stable at any of 58 sites, as measured carriers and muons imply. A hydroxyl beside two trapped electrons, which was searched after that check, is stabler than the cell's lowest H⁺ at the edge in one of them in DD-PBE0 and HISS, and in none in r²SCAN or HSE06. With no bar set, H⁻'s filled level there (at the 50 or so sites where it stood out from the valence band) was on average 27% shallower in HSE06 than a measured state that grows with H but may be OH's, and 3 to 6% deeper in HISS and DD-PBE0. Five of hydrogen's harmonic wavenumbers in crystalline ZnO and In₂O₃ were 5.3% from measured ones in r²SCAN (root mean square, with the stretches' anharmonicity taken out), which just misses our bar of 5%. HSE06's gap of amorphous InGaZnO₄ is 21% under measured ones, and DD-PBE0's and HISS's are 8 to 9% over.", "cell": {"atoms": "In18 Ga18 Zn36 O90", "side_Å": 12.81, "film's_density_g/cm³": 5.67}, "site": "cell 1, site 81, an O that was chosen at random, apart from its cell's others", "cell's_gap_eV": {"r²SCAN": 1.35, "HSE06": 2.51, "DD-PBE0": 3.5, "HISS": 3.42, "HSE06, relaxed": 2.56}, "calculated_static_permittivity_in_the_correction": 11.5, "charges": [{"charge": "+1", "starting_structures": "54, of which 11 went to another place or bonding", "hydrogen_is": "a hydroxyl", "hydrogen": [{"nearest_O_Å": 0.984, "next_O_Å": 1.78, "between_those_O_Å": 2.7, "nearest_O's_metals": "Zn at 1.92 Å (4 O), Zn at 2.01 Å (4 O), In at 2.51 Å (6 O)", "Bader_charge_e": 0.62}], "from_the_chosen_site_Å": 3.37, "film's_change": {"furthest_move": "Zn by 1.17 Å", "move_over_0.5_Å": "2 Zn and 6 O", "bonds_broken": "1 In–O and 3 Zn–O", "bonds_made": "2 In–O and 3 Zn–O"}, "atoms_within_3.5_Å_xyz": "H 0.00 0.00 0.00; O -0.49 -0.85 -0.10; O 1.31 1.15 -0.36; Zn 1.08 -2.08 -0.34; Zn -1.90 -1.01 1.20; Ga 0.12 2.04 -1.52; O -1.60 1.58 -1.51; O -0.29 2.05 1.92; In -2.29 -0.41 -1.80; Ga 2.45 0.40 -1.66; O 2.06 -1.40 -1.84; O -3.26 -0.12 0.02; In 1.41 2.91 0.92; O 1.08 1.33 -2.94; O 1.68 -2.63 1.51", "H's_wavenumbers_cm⁻¹": [3356, 1002, 911], "formation_energy_eV": {"r²SCAN": -1.35, "HSE06": -1.21, "DD-PBE0": -0.81, "HISS": -0.88, "HSE06, relaxed": -1.17}, "of_which_the_images'_correction_in_r²SCAN_eV": 0.13}, {"charge": "0", "searched_without": "any start from the hydroxyl beside trapped electrons, which with one electron may be a form too, and the lowest", "starting_structures": "2, of which 2 gave electrons to the conduction band", "no_form": "r²SCAN found none here, and the hybrids weren't tried."}, {"charge": "−1", "searched_as": "H⁻ on metal", "starting_structures": "45, of which 10 went to another place or bonding and 11 gave electrons to the conduction band", "hydrogen_is": "H on metal", "hydrogen": [{"nearest_O_Å": 2.471, "its_metals": "Zn at 1.68 Å (4 O), Ga at 1.70 Å (4 O)", "Bader_charge_e": -0.43}], "from_the_chosen_site_Å": 2.47, "film's_change": {"furthest_move": "O by 0.81 Å", "move_over_0.5_Å": "2 O and 1 Zn", "bonds_broken": "1 In–O and 1 Zn–O", "bonds_made": "1 In–O and 2 Zn–O"}, "atoms_within_3.5_Å_xyz": "H 0.00 0.00 0.00; Zn 1.20 1.17 -0.01; Ga 0.41 -1.13 1.21; O 0.83 0.44 2.28; O -2.12 1.25 -0.49; O 1.44 -2.05 -0.23; O 1.52 0.67 -1.90; O -1.25 -1.81 1.45; Zn -2.21 -0.06 -1.89; O 0.44 2.87 0.62; Zn -0.07 -2.79 -1.23; In -0.39 2.16 2.43; O -2.05 0.87 2.52; O -1.57 -1.98 -2.24; Ga -3.14 0.96 0.98", "H's_wavenumbers_cm⁻¹": [1497, 1237, 786], "highest_filled_Kohn–Sham_level_with_over_8%_on_H,_where_near_or_over_the_valence_edge_eV": {"r²SCAN": -0.95, "HSE06": -1.89, "DD-PBE0": -2.85, "HISS": -2.67, "HSE06, relaxed": -1.94}, "formation_energy_eV": {"r²SCAN": 1.49, "HSE06": 1.33, "DD-PBE0": 0.9, "HISS": 1.01, "HSE06, relaxed": 1.3}, "of_which_the_images'_correction_in_r²SCAN_eV": 0.1, "to_add_for_a_free_energy_eV": {"for its H, against 0.05 bar of H₂": {"100 °C": 0.34}}}, {"charge": "−1", "searched_as": "a hydroxyl beside two trapped electrons", "starting_structures": "91, of which 46 gave electrons to the conduction band, 2 trapped their charge elsewhere in the film and 14 went to another place or bonding", "hydrogen_is": "a hydroxyl", "hydrogen": [{"nearest_O_Å": 0.991, "next_O_Å": 1.62, "between_those_O_Å": 2.6, "nearest_O's_metals": "Zn at 1.93 Å (4 O), Ga at 1.99 Å (5 O)", "Bader_charge_e": 0.6}], "trapped_electrons": {"of_the_highest_filled_level": "Zn with 3 O has 20% (and gains 0.54 e), Ga with 3 O has 17% (and gains 0.62 e)", "closest_of_those_metals": "Zn–Ga at 2.41 Å, against 2.75 in the perfect film"}, "from_the_chosen_site_Å": 3.24, "film's_change": {"furthest_move": "O by 1.75 Å", "move_over_0.5_Å": "2 O and 1 Zn", "bonds_broken": "1 Ga–O and 2 Zn–O", "bonds_made": "1 Ga–O and 2 Zn–O"}, "atoms_within_3.5_Å_xyz": "H 0.00 0.00 0.00; O 0.87 -0.46 -0.12; O -1.38 0.82 -0.21; Zn -1.46 -0.48 -1.71; Zn 2.10 0.89 0.51; Ga 1.20 -1.65 1.45; Ga -2.45 0.54 1.25; O -0.50 -2.23 1.68; O 1.57 0.03 2.41; O 1.14 2.51 0.94; In -0.73 2.90 -0.08; O -1.32 0.47 2.78; O -0.09 0.11 -3.13; O -0.88 -2.39 -1.93; Ga 1.44 1.10 -2.73; In 0.32 1.78 2.75; Zn 0.67 -3.13 -0.97; O 0.57 2.65 -2.00; O 2.24 -2.61 0.12", "H's_wavenumbers_cm⁻¹": [3150, 1135, 996], "trapped_electrons'_Kohn–Sham_level_eV": {"r²SCAN": -0.6, "HSE06": -1.29, "DD-PBE0": -2.19, "HISS": -1.86, "HSE06, relaxed": -1.33}, "formation_energy_eV": {"r²SCAN": 1.26, "HSE06": 1.1, "DD-PBE0": 0.71, "HISS": 0.94, "HSE06, relaxed": 1.02}, "of_which_the_images'_correction_in_r²SCAN_eV": 0.11, "to_add_for_a_free_energy_eV": {"for its H, against 0.05 bar of H₂": {"100 °C": 0.45}}, "relaxed_at_+1,_in_r²SCAN_at_the_lower_cutoff": {"over_the_form_given_at_+1_eV": 1.39, "film's_furthest_atom_from_its_first_place_Å": 0.71}}], "level_(+1/−1)_from_the_conduction_edge_eV": {"r²SCAN": 1.3, "HSE06": 1.15, "DD-PBE0": 0.76, "HISS": 0.91, "HSE06, relaxed": 1.09}, "that_level_with_each_form_at_−1_eV": {"searched as H⁻ on metal": {"r²SCAN": 1.42, "HSE06": 1.27, "DD-PBE0": 0.86, "HISS": 0.94, "HSE06, relaxed": 1.23}, "searched as a hydroxyl beside two trapped electrons": {"r²SCAN": 1.3, "HSE06": 1.15, "DD-PBE0": 0.76, "HISS": 0.91, "HSE06, relaxed": 1.09}}, "stable_charge_at_the_conduction_edge,_before_any_hop": {"r²SCAN": "+1", "HSE06": "+1", "DD-PBE0": "+1", "HISS": "+1", "HSE06, relaxed": "+1"}, "those_methods_agree_on_it": true, "notes": ["In the first form at −1, the film doesn't go back once the defect is undone, but in r²SCAN stays 0.05 eV over where it began."], "note_on_the_runs": "A run of rough relaxations has up to four, with the time of all and the steps of the longest.", "run_times": ["rough r²SCAN relaxations of a search, in our DFT code, 31 runs (162 to 163 atoms): 61 to 584 s each on 8 vCPUs (AMD EPYC).", "relaxations with a learned potential, and not DFT, 2 runs (163 atoms): 4 to 5 s each on one shared H100.", "rough r²SCAN relaxations of a search, in our DFT code, 28 runs (162 to 163 atoms): 68 to 2,734 s each on 4 vCPUs (AMD EPYC, Intel Xeon).", "r²SCAN relaxation and single point, in our DFT code, 6 runs (162 to 163 atoms): 196 to 552 s each on 8 vCPUs (AMD EPYC, Intel Xeon).", "single points in HSE06, DD-PBE0, HISS, with the search for lower states, in our DFT code, 2 runs (163 atoms): 41 to 44 s each on one H100.", "HSE06 relaxation and single point, in our DFT code, 2 runs (163 atoms): 23 to 38 s each on one H100.", "r²SCAN force constants by finite differences, in our DFT code, 3 runs (163 atoms): 280 to 459 s each on 8 vCPUs (AMD EPYC, Intel Xeon).", "single points in HSE06, DD-PBE0, HISS, with the search for lower states, in our DFT code, 2 runs (162 to 163 atoms): 40 to 41 s each on one H200.", "HSE06 relaxation and single point, in our DFT code, 2 runs (162 to 163 atoms): 21 to 30 s each on one H200.", "the molecule H₂ in each method, in our DFT code (2 atoms): 43 s on one H200.", "rough r²SCAN relaxations of a search, in our DFT code (162 atoms): 8 s on one H200.", "r²SCAN relaxation and single point, in our DFT code (162 atoms): 14 s on one H200.", "single points in r²SCAN, HSE06, DD-PBE0, HISS, with the search for lower states, in our DFT code (162 atoms): 114 s on one H200.", "single points in HSE06, with the search for lower states, in our DFT code (162 atoms): 39 s on one H200."]}